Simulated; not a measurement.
{"formula": "MgMn4Si8O22", "space_group": "P1", "property": "magnetic ground state among collinear orders", "method": {"name": "r²SCAN+U (U = 1.7 eV on Mn)", "program": "dft", "known_error": "On oxides and halides with a U in our tests, it told rightly whether a magnet has a net moment or is an antiferromagnet in 158 of 184, missed measured ordered moments by 0.3 μB on average, and gave an order to 10 of 11 that really have none. Its competing phases and elements may have used any of our builds. Put on one zero, their energies agreed within 0.13 meV per atom in nine of ten, but about one magnetic run in fifty ended in another state."}, "notes": ["The moments are spins alone, and a site's is that within a sphere whose radius is about 0.4 of its atom's shortest bond.", "A label such as Mn1 counts that element's sites, in the structure's order.", "In our tests on oxides, the gap in r²SCAN with a U missed measured ones by 0.5 eV on average, and was about as often too wide as too narrow."], "caution": "Some of these results are doubtful; see the notes after them.", "values": {"magnetic_order": "ferrimagnetic", "kind_of_order_is_decided_in_this_method": true, "net_moment_μB_per_formula_unit": 0.0, "site_moments_μB": {"Mn1": 3.32, "Mn2": -4.13, "Mn3": -3.24, "Mn4": 4.12, "O8": -0.05}, "list_of_orders": [{"order": "spins opposed in all of the Mn1–Mn3 pairs at 3.23 Å, all of the Mn2–Mn4 pairs at 3.41 Å, none of the Mn1–Mn2 pairs at 5.19 Å and none of the Mn1–Mn4 pairs at 6.44 Å", "energy_meV_per_magnetic_atom": -4.8}, {"order": "the ground state's order (spins opposed in all of the Mn1–Mn3 pairs at 3.23 Å, all of the Mn2–Mn4 pairs at 3.41 Å, all of the Mn1–Mn2 pairs at 5.19 Å and none of the Mn1–Mn4 pairs at 6.44 Å)", "energy_meV_per_magnetic_atom": -4.7}, {"order": "spins opposed in none of the Mn1–Mn3 pairs at 3.23 Å, all of the Mn2–Mn4 pairs at 3.41 Å, none of the Mn1–Mn2 pairs at 5.19 Å and none of the Mn1–Mn4 pairs at 6.44 Å", "energy_meV_per_magnetic_atom": -3.1}, {"order": "parallel spins", "energy_meV_per_magnetic_atom": 0}]}, "structure": {"cell": {"a": 7.081, "b": 7.594, "c": 8.627, "alpha": 96.96, "beta": 102.37, "gamma": 108.92}, "sites": [["Mg", "1a", -0.0007, -0.0003, 0], ["Mn", "1a", 0.0402, 0.3747, 0.523], ["Mn", "1a", 0.2972, 0.0973, 0.7667], ["Mn", "1a", 0.5021, 0.3798, 0.5414], ["Mn", "1a", 0.7827, 0.1341, 0.7434], ["Si", "1a", 0.1038, 0.9699, 0.3775], ["Si", "1a", 0.1982, 0.5445, 0.9033], ["Si", "1a", 0.3709, 0.7774, 0.5338], ["Si", "1a", 0.3986, 0.1521, 0.185], ["Si", "1a", 0.6283, 0.5272, 0.9321], ["Si", "1a", 0.6768, 0.9836, 0.3558], ["Si", "1a", 0.915, 0.7227, 0.7449], ["Si", "1a", 0.9242, 0.3743, 0.1174], ["O", "1a", 0.0807, 0.359, 0.7543], ["O", "1a", 0.1111, 0.5227, 0.0608], ["O", "1a", 0.1439, 0.7165, 0.8274], ["O", "1a", 0.1486, 0.7947, 0.4467], ["O", "1a", 0.1802, 0.9956, 0.2133], ["O", "1a", 0.2291, 0.1659, 0.515], ["O", "1a", 0.2983, 0.1621, 0.0037], ["O", "1a", 0.3195, 0.5629, 0.567], ["O", "1a", 0.4459, 0.5979, 0.9613], ["O", "1a", 0.4742, 0.3386, 0.3229], ["O", "1a", 0.4791, 0.9482, 0.6915], ["O", "1a", 0.5186, 0.8122, 0.4109], ["O", "1a", 0.5507, 0.3592, 0.7699], ["O", "1a", 0.5571, 0.0373, 0.1977], ["O", "1a", 0.7346, 0.4577, 0.0852], ["O", "1a", 0.7792, 0.1692, 0.5051], ["O", "1a", 0.7821, 0.5558, 0.5918], ["O", "1a", 0.8049, 0.7137, 0.8998], ["O", "1a", 0.8544, 0.1726, 0.9926], ["O", "1a", 0.8575, 0.9163, 0.3138], ["O", "1a", 0.9645, 0.9446, 0.7394], ["O", "1a", 0.9893, 0.3545, 0.3008]], "relaxed_in": "r²SCAN+U (U = 1.7 eV on Mn)", "starting_structure": "a calculated one from the Materials Project"}, "ground_state": {"method": "r²SCAN+U", "program": "dft", "energy_above_hull_meV_per_atom": 73}, "notes_on_the_results": {"notes": ["By their coarse meshes of k-points, the list's energies can be several meV off.", "Spins are opposed in all of the Mn1–Mn3 pairs at 3.23 Å and in none of the Mn1–Mn4 pairs at 3.23 Å.", "No state is clearly lower than this one, of those found from 36 collinear starts. The list's distances and energies, per Mn, are from rougher runs with fewer k-points, on the structure relaxed from parallel spins. With the full k-points, and relaxed only where that promised a gain, this state lies 4.7 meV per Mn below parallel spins. Relaxing this order promised next to no gain, so its structure is the one to which the parallel start relaxed. The list leaves out further states, from −3.0 up.", "The electrons with a U may settle in several states, and this is the lowest that a search found in this cell."]}}